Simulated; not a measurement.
{"formula": "Sr3RhTi2O9", "space_group": "P4/mmm", "property": "Bader charges", "method": {"name": "r²SCAN, with Bader's analysis of the density", "program": "our DFT code", "known_error": "In our tests on over 100 crystals, our DFT code's and VASP's mean charges of an element differed by 0.01 e in the median, and by about 0.3 e at most, in perchlorates, where our DFT code's match a calculation with all the electrons."}, "notes": ["Sites are numbered by element in the order of the structure's list, and are given only where an element's atoms differ by 0.05 e or more.", "A Bader charge is not an oxidation state: in a salt it's usually smaller, and in an alloy it also counts how the atoms share the space.", "Our own script averages the atoms' charges, and gives any maximum of the density on a bond between two like atoms of a non-metal or metalloid to those atoms.", "Electrons between the atoms, as in an electride, count as an atom's unless the density has a maximum there.", "The remaining notes are on the crystal's structure and ground state.", "Without a U, r²SCAN can turn an insulating oxide or halide with moments into a metal.", "r²SCAN can give a metal moments that are too large, or that the real one lacks, and can choose the wrong order."], "caution": "The crystal's structure or ground state is in some doubt; see the notes after the results.", "values": {"mean_charges_e": {"Sr": 1.64, "Rh": 1.68, "Ti": 2.33, "O": -1.25}, "charges_of_unlike_sites_e": {"O1": -1.31, "O2": -1.09, "O3": -1.22, "O4": -1.33}, "mean_basin_volumes_Å3": {"Sr": 15.5, "Rh": 10.2, "Ti": 6.7, "O": 12.2}}, "structure": {"cell": {"a": 3.913, "c": 11.739}, "sites": [["Sr", "1a", 0, 0, 0], ["Sr", "2g", 0, 0, 0.3315], ["Rh", "1d", 0.5, 0.5, 0.5], ["Ti", "2h", 0.5, 0.5, 0.166], ["O", "1c", 0.5, 0.5, 0], ["O", "2e", 0, 0.5, 0.5], ["O", "2h", 0.5, 0.5, 0.3307], ["O", "4i", 0, 0.5, 0.1653]], "relaxed_in": "r²SCAN", "starting_structure": "a calculated one, made by putting other elements into a structure from the Materials Project or the Crystallography Open Database and relaxing it with the learned potential PET-OMat"}, "ground_state": {"method": "r²SCAN", "program": "our DFT code", "energy_above_hull_meV_per_atom": 20, "magnetic_order": "ferromagnetic", "kind_of_order_is_decided_in_this_method": false}, "notes_on_the_results": {"notes": ["The remaining notes are on the crystal's structure and ground state.", "Another structure of this formula, one from Alexandria in space group P-3m1, lies 20 meV per atom below the crystal.", "The magnetic order is undecided, since the lowest states are too close to rank with confidence.", "The ground state leaves out spin–orbit coupling, which is strong on Rh, and can change or remove the moments, and with them the order and any gap."]}, "run_times": {"this_property": ["Our DFT code, r²SCAN single point with Bader charges (15 atoms, 648 k-points, spin-polarised): 24 s on 16 vCPUs (AMD EPYC)."]}}